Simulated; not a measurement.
{"material": "amorphous In₄₈Sn₂₅Ga₁₈Al₉ oxide", "nominal_atomic_percent": {"Al": 3.43, "Ga": 6.86, "In": 18.29, "O": 61.9, "Sn": 9.52}, "how_its_cells_were_made": "The learned potential PET-MAD-S 1.6 cooled 6 melts of about 100 atoms (starting temperature 3700 to 4100 K) at 81 to 89 K/ps, with its pressure corrected to DFT's, to 45% of their starting temperature, and then to 300 K in a few ps. VASP, in r²SCAN+rVV10 without spin, then relaxed each glass's atoms and volume at 0 K. Springs kept the hot anions from pairing. So fast a quench leaves more disorder than a real glass has, and the composition may really crystallise or unmix.", "cell": "Number 3 of 6. One cell's values scatter about the glass's.", "atoms_in_the_cell": {"Al": 3, "Ga": 7, "In": 18, "O": 62, "Sn": 10}, "structure": {"method": "A learned potential's quench, last relaxed in r²SCAN+rVV10 by our DFT code.", "cubic_cell_side_angstrom": 10.956, "positions_angstrom": {"Al": [[5.13, 0.94, 9.51], [6.91, 10.52, 8.07], [3.95, 1.89, 3.54]], "Ga": [[0.15, 10.49, 0.91], [5.36, 4.14, 9.62], [1.73, 5.26, 0.68], [0.87, 7.64, 6.85], [6.43, 2.81, 4.66], [0.67, 6.66, 3.11], [7.28, 4.66, 6.57]], "In": [[8.46, 1.45, 10.1], [9.97, 4.59, 8.35], [3.18, 7.52, 4.46], [10.14, 10.25, 7.72], [8.0, 7.5, 8.41], [5.49, 10.28, 2.6], [8.71, 8.42, 2.32], [9.42, 6.81, 5.39], [2.56, 4.55, 8.3], [8.89, 0.88, 2.75], [7.72, 5.5, 0.04], [2.22, 4.47, 4.64], [10.85, 9.72, 4.53], [4.6, 5.11, 2.16], [1.17, 1.84, 6.69], [3.36, 10.34, 5.66], [10.6, 7.88, 10.13], [6.34, 8.03, 5.46]], "O": [[10.33, 7.78, 3.66], [2.03, 7.91, 2.64], [6.31, 6.14, 1.78], [9.83, 3.03, 9.91], [8.9, 6.4, 1.56], [4.62, 7.16, 6.19], [5.65, 0.74, 7.77], [7.69, 7.33, 4.07], [0.77, 0.67, 8.89], [7.58, 6.44, 6.7], [6.15, 10.21, 9.67], [0.92, 5.09, 2.27], [1.33, 6.33, 4.88], [4.37, 5.49, 8.77], [1.83, 8.89, 5.46], [4.35, 8.97, 1.36], [8.89, 10.04, 3.71], [10.18, 8.63, 6.26], [9.56, 5.13, 4.06], [1.59, 9.61, 10.9], [0.61, 3.23, 5.28], [0.82, 3.34, 8.16], [7.03, 9.06, 7.14], [3.9, 8.21, 9.92], [6.91, 0.92, 2.37], [1.14, 1.37, 0.81], [4.97, 1.5, 5.02], [9.31, 6.16, 9.6], [3.6, 9.34, 7.61], [6.43, 1.74, 10.5], [7.13, 4.43, 9.26], [9.19, 9.0, 9.12], [2.21, 6.55, 7.65], [0.89, 8.92, 8.35], [1.91, 3.96, 10.37], [8.12, 2.07, 4.53], [6.94, 9.2, 1.46], [10.53, 6.22, 7.1], [3.37, 6.11, 0.88], [3.85, 5.63, 3.98], [8.42, 0.48, 8.26], [2.58, 0.84, 4.23], [2.64, 3.07, 3.06], [8.95, 3.83, 6.7], [9.51, 0.58, 0.68], [3.58, 0.4, 10.02], [10.23, 8.86, 0.95], [7.65, 3.76, 1.6], [2.94, 0.85, 7.1], [4.39, 2.72, 8.88], [7.03, 4.62, 4.64], [6.64, 7.19, 9.96], [4.4, 1.05, 2.05], [5.27, 3.22, 3.19], [1.25, 6.83, 10.74], [10.84, 0.37, 6.04], [0.49, 10.73, 2.75], [3.05, 3.56, 6.44], [10.35, 2.35, 3.1], [4.81, 9.29, 4.41], [4.95, 3.83, 0.46], [6.09, 3.32, 6.52]], "Sn": [[6.03, 2.42, 1.42], [9.66, 3.3, 4.81], [0.76, 2.34, 10.07], [7.8, 5.43, 2.96], [3.97, 7.38, 8.07], [5.76, 8.68, 10.89], [1.24, 1.64, 2.84], [2.68, 8.04, 0.73], [2.38, 10.2, 9.05], [4.51, 2.19, 6.92]]}}, "density": {"method": "The volume that VASP's r²SCAN+rVV10 gave after the learned potential's quench.", "known_error": "It was 4% from the measured density (root mean square) in 45 oxide glasses and dense films.", "g_per_cm3": 6.08}, "thermal_conductivity": {"method": "Calculated by the harmonic theory of Allen and Feldman, in r²SCAN+rVV10 without spin, by our plane-wave PAW DFT code. That relaxed the cell's atoms again at its volume, to 0.003 eV/Å, and found its force constants by perturbation theory, at 500 eV and Γ. They were interpolated to 4×4×4 wavevectors, with the long-ranged forces of the Born charges. A mode's diffusivity sums its couplings to the others by the heat flux, and we gave that sum's delta function a Gaussian's standard deviation of 1.1 meV, which is four spacings of the lower half of the modes. The modes have Bose–Einstein statistics, and the structure is frozen at every temperature. Anharmonicity, the long free paths of sound waves, any electrons' heat and a film's interfaces are left out.", "known_error": "It usually reads low, and it failed its check on films. For about 55 bulk oxide glasses at room temperature, it gave a median 0.8 of the measured value, and 0.65 to 1.1 for eight in ten. About a quarter of those were measured as diffusivities, which we multiplied by our own heat capacities. For 19 oxide and nitride films the median was 0.8 too, but that range was 0.5 to 1.6, and it predicted the changes between one laboratory's films no better than assuming none. In–Zn and In–Ga–Zn oxides read 0.45 to 0.75, and no oxide of Hf or Zr could be checked. Other temperatures are nearly unchecked, and the cold values can be much lower still, as Si₃N₄'s was at 100 K.", "at_300_k_w_per_m_k": 0.73, "along_x_y_and_z_at_300_k_w_per_m_k": [0.73, 0.722, 0.739], "by_temperature_w_per_m_k": {"100 K": 0.408, "150 K": 0.535, "200 K": 0.624, "250 K": 0.686, "300 K": 0.73, "400 K": 0.785, "500 K": 0.815, "600 K": 0.832}}, "dielectric_response": {"method": "Perturbation theory in r²SCAN+rVV10 by our DFT code, on a shifted 2×2×2 mesh, with the ions' part from the harmonic modes at Γ. One soft mode can dominate that part in a cell.", "known_error": "These weren't themselves checked against measurements. In 356 oxide cells both constants were a median 2% above those of a method in VASP, whose static constant erred by about 25% against measured oxides. That one was 1.6 to 1.8 times too high for five of nine films with much La or Zr, and only 0.4 to 0.6 of the four highest measured constants, those of Nb₂O₅, SrTa₂O₆, LaLuO₃ and a bismuth borate.", "electronic_dielectric_constant": 4.03, "static_dielectric_constant": 18.4, "mean_born_charges_e": {"Al": 2.82, "Ga": 2.97, "In": 3.24, "O": -2.04, "Sn": 3.92}}, "run_times": ["r²SCAN+rVV10 relaxation, perturbation theory with a field and Allen–Feldman sums in our DFT code (100 atoms): 739 s on 16 vCPUs (Intel Xeon)."]}